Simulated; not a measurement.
{"formula": "La3Ni", "space_group": "Pnma", "property": "relaxed structure and ground state", "method": {"name": "PBE+D3", "program": "dft", "in_general": "The crystal is relaxed with density functional theory in a plane-wave PAW code, using PBE+D3, with spin. That is PBE, a GGA functional, with the D3(BJ) correction for dispersion forces. DFT starts from a learned potential's guess (PET-MAD or PET-OMat) where that lies near the starting structure, and from the starting structure too where the guess goes far. A few collinear magnetic orders are tried wherever a moment survives, and the relaxation keeps the starting symmetry unless such an order lowers it. All this is at 0 K, for perfectly ordered crystals, without zero-point energy, spin–orbit coupling or a Hubbard U."}, "values": {"volume_Å3_per_atom": 28.52, "density_g_per_cm3": 6.92, "formation_energy_eV_per_atom": -0.166, "band_gap_eV": 0.0, "magnetic_order": "none"}, "structure": {"cell": {"a": 7.035, "b": 10.028, "c": 6.469}, "sites": [["La", "4c", 0.0303, 0.25, 0.1457], ["La", "8d", 0.1696, 0.0641, 0.6706], ["Ni", "4c", 0.3789, 0.25, 0.9224]], "relaxed_in": "PBE+D3", "starting_structure": "a calculated one from the Materials Project", "before_relaxation": {"space_group": "Pnma", "cell": {"a": 7.111, "b": 10.253, "c": 6.682}, "sites": [["La", "4c", 0.0423, 0.25, 0.1447], ["La", "8d", 0.1628, 0.0697, 0.6754], ["Ni", "4c", 0.3789, 0.25, 0.9331]]}}, "notes_on_the_results": {"notes": ["Relaxed La₃Ni: space group Pnma, 16 atoms in the primitive cell, 28.52 Å³ per atom, 6.92 g/cm³", "Neighbours: La1 has 2 Ni at 2.85 and 2.99 Å (141° apart) and 12 La at 3.65 to 4.00 Å [1 more Ni at 3.83 Å]. La2 has 3 Ni (1 at 2.83, 1 at 2.88 and 1 at 3.55 Å, the nearest two 94° apart) and 11 La at 3.50 to 4.00 Å. Ni has 8 La (6 at 2.83 to 2.99 and 2 at 3.55 Å).", "Formation energy: −0.166 eV per atom, from double hcp La (space group P6_3/mmc) and ferromagnetic fcc Ni (space group Fm-3m).", "Magnetism: no moments. No lower state came from starting with parallel or opposed spins.", "Band gap (PBE+D3): none, so it is a metal. The density of states at the Fermi level, averaged over about 0.1 eV, is 1.06 per eV per atom."]}, "run_times": {"this_calculation": ["PBE+D3 single point, 17 runs (16 atoms): from 21 s (72 k-points, light settings) to 99 s (72 k-points, spin-polarised, light settings) on 4 vCPUs (AMD EPYC), summing to 14 min.", "PBE+D3 single point, 3 runs (16 atoms, 72 k-points, spin-polarised, light settings): 20 to 26 s each on 16 vCPUs, summing to 70 s.", "PBE+D3 relaxation (16 atoms, 90 k-points, 6 steps): 42 s on 16 vCPUs (Intel Xeon).", "PBE+D3 single point with band energies (16 atoms, 96 k-points, bands at 116 k-points): 27 s on 16 vCPUs (AMD EPYC).", "s-dftd3, D3 dispersion energies at several volumes (16 atoms): 2 s on 4 vCPUs (AMD EPYC).", "Together these used 95 vCPU-minutes."]}}